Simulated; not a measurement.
{"formula": "Ca2Cu3Al", "space_group": "P6_3/mmc", "property": "optical response and colour of a metal", "method": {"name": "r²SCAN", "program": "dft", "known_error": "In our tests on 21 metals, its reflectance near 633 nm missed the measured one by 4 percentage points in the median, but by 19 to 28 in copper, TiN and AuAl₂, and in an earlier test by 38 in VN."}, "notes": ["The spectrum is that of independent particles, without local fields or spin–orbit coupling. The free electrons' damping isn't calculated, but taken as 0.1 eV. The transitions between bands are smeared by 0.1 eV, and their lifetimes, which would smooth peaks and dips, are left out.", "A reflectance is a flat surface's at normal incidence, and the colour is that of its mirror reflection in daylight. They and ε are means over polarisations. The film is free-standing and has that mean ε, and the sunlight is AM1.5G. The sphere is far smaller than the wavelength, and a value for a range is a mean over photon energy. The dip is the lowest clear local minimum from 390 to 750 nm, and its place is only rough.", "r²SCAN puts the filled d bands of Cu too high, so any transitions from them begin too low, in a true metal by some tenths of an eV.", "The lowest plasmon is taken as the first energy at which ε₁ rises through zero with an ε₂ under 2, or under 5 if that zero is sharp. The strongest peak of energy loss can lie far higher. Over 8 eV ε₁ often grazes zero, so the plasmon can be many eV wide, and another zero could have counted. Its energy hasn't been tested against measurement."], "values": {"unscreened_plasma_energy_of_free_electrons_eV": 3.92, "least_unscreened_plasma_energy_over_polarisations_eV": 3.42, "polarisation_of_plasmon_and_onset": "along c", "lowest_plasmon_eV": 12.16, "interband_onset_eV": null, "reflectance_percent": {"450 nm": 57, "550 nm": 67, "633 nm": 66, "650 nm": 65}, "permittivity_at_633_nm": {"ε1": -10, "ε2": 17}, "dip_in_reflectance": {"wavelength_nm": 660, "reflectance_percent": 65}, "interband_ε2": {"0.5 eV": 97, "0.75 eV": 76, "1 eV": 41, "1.25 eV": 23, "1.5 eV": 15, "2 eV": 16, "3 eV": 6.5, "5 eV": 4.5}, "plasmonic_quality_−ε1/ε2_at_633_nm": 0.62, "colour_CIELAB": {"L*": 85, "a*": -2, "b*": 7, "C*": 7}, "sunlight_absorbed_by_an_opaque_piece_percent": 30, "daylight_through_a_10_nm_film_percent": 32, "width_of_hyperbolic_range_eV": 0.0, "absorption_of_a_small_sphere_in_water_um2_per_um3": {"400 to 700 nm": 26, "700 to 1350 nm": 4.6}, "mean_interband_ε2_from_800_to_2500_nm": 47}, "structure": {"cell": {"a": 5.453, "c": 8.413}, "sites": [["Ca", "4f", "1/3", "2/3", 0.058], ["Cu", "6h", 0.8353, 0.6706, 0.25], ["Al", "2a", 0, 0, 0]], "relaxed_in": "r²SCAN", "starting_structure": "a calculated one from the Alexandria database"}, "ground_state": {"method": "r²SCAN", "program": "dft", "energy_above_hull_meV_per_atom": 42, "magnetic_order": "none"}, "notes_on_the_results": {"notes": ["The free electrons' plasma energy is 3.92 eV (3.4 across c and 4.8 along c). The plasmon is given for light polarised along c, where the crystal conducts best. That polarisation's ε₁ first rises through zero at 4.95 eV, but with an ε₂ of 2.9 that is too damped to count as a plasmon. With such a loss a zero counts only if its width is under a fifth of its energy, and this one's width is 1.17 eV. The lowest zero that is sharp, or has little loss, is the plasmon at 12.16 eV.", "Up to 8 eV, the mean ε₂ of the transitions between bands has a local peak of 5.3 at 5.9 eV. For light polarised along c, the ε₂ of the transitions between bands is already over 1 at 0.3 eV, the lowest energy that is looked at, so no onset is given. A clear window, in which it stays under 1 just above the plasmon, is looked for only where the plasmon lies under 5 eV.", "The absorption of a small sphere of it in water has no strong, clear peak between 0.5 and 5 eV, but rises to 72 μm² per μm³ by 5 eV. The sphere's plasmon needs ε₁ near −3.5 and a small ε₂.", "From 4.95 eV to 5.62 eV, ε₁ is negative for one polarisation and positive for another, and that is the widest of several such stretches. But to count as hyperbolic it has to be larger in size than ε₂ in both, and no such range is 0.05 eV wide. Within that stretch it comes nearest at 5.43 eV, where ε is −0.63 + 5.2i across c and 0.68 + 5.3i along c."]}, "run_times": {"this_property": ["r²SCAN single point with independent-particle optics (12 atoms, 320 k-points, 166 bands, k·p interpolation between the k-points): 77 s on 4 vCPUs (AMD EPYC)."]}}